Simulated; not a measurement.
{"formula": "Tl2OsBr6", "space_group": "I4/mmm", "property": "effective masses", "method": {"name": "r²SCAN+rVV10 without spin–orbit coupling or phonons, as the bare bands' conductivity masses, averaged over each edge's carriers at 300 K", "program": "The DFT code and BoltzTraP2 26.3.1"}, "notes": ["A carrier's mass is the harmonic mean over directions.", "The distance to the next band is the least at one k-point, among the states within 0.1 eV of the edge.", "The moments are held in their order, which a real crystal may have lost at 300 K. Another order, even of nearly the same energy, can halve or double a heavy mass.", "Values are capped at 50 mₑ. A heavier mass is only rough, and the interpolation's noise can make it far too light.", "The remaining notes are on the crystal's structure and ground state.", "Without a U, the gap in r²SCAN+rVV10 of a compound with moments on an open d shell can be several times too narrow.", "With spin–orbit coupling a gap in r²SCAN+rVV10 is usually too narrow, so it needn't be nearer the real one than the gap without.", "The magnetic orders were compared without spin–orbit coupling, which is strong on Os, and can change which is lowest.", "r²SCAN+rVV10 can choose the wrong magnetic order, or give one to a crystal that really has none."], "caution": "Some of these results are doubtful; see the notes after them.", "values": {"electron_mass_mₑ": 3.5, "electron_masses_by_direction_mₑ": {"in the ab plane": 4.7, "along c": 2.4}, "electron_density_of_states_mass_mₑ": 5.0, "effective_density_of_conduction_states_at_300_K_per_cm3": 2.8e+20, "distance_to_the_next_conduction_band_of_its_spin_eV": 0.0, "hole_mass_mₑ": 2.9, "hole_masses_by_direction_mₑ": {"in the ab plane": 1.9, "along c": "over 50"}, "hole_density_of_states_mass_mₑ": 3.7, "effective_density_of_valence_states_at_300_K_per_cm3": 1.8e+20, "distance_to_the_next_valence_band_of_its_spin_eV": 0.42}, "structure": {"cell": {"a": 7.388, "c": 9.66}, "sites": [["Tl", "4d", 0, 0.5, 0.25], ["Os", "2a", 0, 0, 0], ["Br", "4e", 0, 0, 0.2535], ["Br", "8h", 0.239, 0.239, 0]], "relaxed_in": "r²SCAN+rVV10", "starting_structure": "a calculated one, made by putting other elements into a structure from the Materials Project or the Crystallography Open Database and relaxing it with the learned potential PET-OMat"}, "ground_state": {"method": "r²SCAN+rVV10", "program": "dft", "energy_above_hull_meV_per_atom": 0, "magnetic_order": "antiferromagnetic", "kind_of_order_is_decided_in_this_method": false}, "notes_on_the_results": {"notes": ["Spin–orbit coupling, which is left out, takes much of r²SCAN+rVV10's gap, so the real masses may be far from these, and even several times lighter.", "Holes: 1.91 mₑ in the ab plane and 260 along c, with a harmonic mean of 2.85. Their density-of-states mass, with all bands and valleys, is 3.72 mₑ. At the edge's own wavevector, the next band of its spin lies 0.43 eV lower. Among the states within 0.1 eV of the edge, that vertical distance falls to about 0.42 eV.", "The gap of these bands, 0.24 eV, is well under HSE06's, 1.31, so their edges may be other states than the real ones, or have other shapes.", "The magnetic cell is twice as large as the crystal's primitive cell. That folds the bands, so the next band can be the same one, brought from another wavevector.", "The remaining notes are on the crystal's structure and ground state.", "The crystal's relaxation began in space group Fm-3m with 9 atoms in the primitive cell, and didn't keep that symmetry.", "The magnetic order is undecided, since the states that were compared may fill their orbitals differently.", "Against the structure on which the magnetic orders were first compared, the lowest one's relaxation strains the crystal by up to 4.9% and shifts atoms by up to 0.10 Å."], "on_the_method": {"known_error": "We have no test on magnets or on bands as narrow as its electrons', whose masses depend strongly on the functional, and whose real carriers often hop as small polarons."}}, "run_times": {"this_property": ["r²SCAN+rVV10 single point with band energies, 5 runs (18 atoms, 72 k-points, spin-polarised): from 17 s (bands at 18 k-points) to 1.8 min (bands at 320 k-points) on 16 vCPUs (Intel Xeon), summing to 5.5 min.", "BoltzTraP2, band interpolation and Boltzmann transport (18 atoms, 8 bands, 204 irreducible k-points): 4 s on 4 vCPUs (AMD EPYC).", "Together these used 89 vCPU-minutes."]}}